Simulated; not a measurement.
{"formula": "ScBO3", "space_group": "R-3c", "property": "point defect", "of": {"defect": "F on O's site"}, "method": {"name": "r²SCAN supercell at one k-point, searched from several starting structures in PBEsol, corrected for its size, and set against HSE06's band edges", "program": "VASP 6.6.1, with our DFT code for the band edges and the permittivity, and pydefect 0.10.1 for the correction", "known_error": "Twenty donors' levels were 0.15 eV from measured ones on average, but the seven deeper than 0.1 eV were 0.4 off and the worst 1.4; formation energies were 0.5 eV off for Schottky and Frenkel pairs, nearly all in halides, and a like calculation of neutral oxygen vacancies was 0.8 eV off."}, "notes": ["Charges from +1 to −1 were calculated, in a supercell of 80 atoms whose images lie 9.5 Å apart. There, at one mean-value k-point, away from Γ, VASP relaxed seven defect structures with PBEsol, and then, with r²SCAN, the best at each charge that the defect held. A relaxation stops, often at its first step in the second functional, once it is predicted to gain under 4 meV more in the first or 8 meV in the second, and that gain is counted. One that runs out of steps may have up to 50 meV left. The size correction (after Kumagai and Oba) uses a static permittivity of 12.6 to 13.4 by axis.", "The remaining notes are on the crystal's structure and ground state.", "The gap in r²SCAN is typically 20 to 30% too narrow, by our tests."], "caution": "Some of these results are doubtful; see the notes after them.", "structure": {"cell": {"a": 4.763, "c": 15.302}, "sites": [["Sc", "6b", 0, 0, 0], ["B", "6a", 0, 0, 0.25], ["O", "18e", 0.2893, 0, 0.25]], "relaxed_in": "r²SCAN", "starting_structure": "a measured one from the Crystallography Open Database"}, "values": {"host_band_gap_eV": 6.3, "stable_charges": [1, 0, -1], "transition_levels": [{"charges": "+1/0", "above_valence_band_eV": 5.32, "below_conduction_band_eV": 0.98, "kind": "electron localised at the defect"}, {"charges": "0/-1", "above_valence_band_eV": null, "below_conduction_band_eV": null}], "formation_energy_with_fermi_level_at_valence_band_top_eV": {"+1": -2.97, "0": 2.35, "-1": 8.21}, "formation_energy_with_fermi_level_in_mid_gap_eV": 0.18, "growth_for_these_energies": {"favours_the_defect": "most", "chemical_potentials_from_elements_at_0_K_eV": {"F": -4.52, "O": -4.24}, "in_equilibrium_with": ["solid B₆O from the Materials Project", "solid ScF₃ from the Materials Project", "solid ScOF from the Materials Project"]}, "unpaired_electrons": {"+1": 0, "0": 1, "-1": 0}, "capture_of_a_carrier": {"charge_before": 0, "captures": "hole", "zero_phonon_line_eV": 5.32, "relaxation_energy_eV": 1.07, "mean_phonon_energy_meV": 85, "huang_rhys_factor": 12.6, "classical_barrier_to_nonradiative_capture_eV": 4.2, "emission_peak_if_radiative_eV": 4.25, "emission_width_at_300_K_eV": 0.74}}, "ground_state": {"method": "r²SCAN", "program": "our DFT code", "energy_above_hull_meV_per_atom": 0, "magnetic_order": "none"}, "notes_on_the_results": {"notes": ["Aligned by the mean electrostatic potential, HSE06's valence-band top lies 0.82 eV below r²SCAN's, and its conduction-band bottom 0.64 eV above r²SCAN's, whose gap is 4.84 eV with the supercell's settings. Unless it is said below, a deep level stays put while those edges move, so its depth changes by that edge's shift.", "At the level (+1/0) the electron is localised on a single Sc (one with 1 F and 5 O neighbours). Its energy is taken from the orbital that it fills, in the distorted cell with that orbital empty, since r²SCAN would spread it out, and moves with the conduction-band bottom from r²SCAN to HSE06. The level (0/−1) isn't settled, since if the localised electron comes out too deep, it comes out too near the conduction band. The crossing (+1/−1) doesn't depend on that, and lies 5.59 eV above the valence-band top.", "At a charge of +1, it has 1 B at 1.46 Å and 2 Sc at 2.32 Å, where O had 1 B at 1.38 Å and 2 Sc at 2.13 Å. At a charge of −1, it has 2 Sc at 2.01 Å, where O had 1 B at 1.38 Å and 2 Sc at 2.13 Å (of which 1 B is now 2.61 Å away), and lies 0.4 Å off the site, and one B atom has moved 0.9 Å away from the defect's site. At a charge of 0 the defect has the localised electron. 92% of its orbital is on one Sc. The Sc's 5 bonds to O, of 2.02 to 2.12 Å, lengthen by between 0.08 and 0.16 Å, and its bond to F, of 2.32 Å, hardly changes.", "At a charge of 0 the defect can capture a hole from the valence-band top, which frees 5.32 eV. The atoms then move, by 1.4 amu^½ Å in mass-weighted distance, and give 1.07 eV to phonons, so the emission peaks at 4.25 eV. Of that relaxation, 0.41 eV is the correction for the cell's size, mostly for the ions' polarisation beyond it. The motion and its forces are only those within the cell. By the forces that set off that motion, the phonons' mean energy is 85 meV, and so the Huang–Rhys factor is 13. That makes the band 0.71 eV wide at half its height in the cold, and 0.74 eV at 300 K. The two states' parabolas cross 4.2 eV up, which is the classical barrier to capture without light. Any error in HSE06's gap passes into these energies. Stiff modes rule the phonons' mean energy, so the Huang–Rhys factor is a lower bound. The hole is taken from its band's edge, though by this method it first traps itself in this crystal, by 0.74 eV, which would lower the zero-phonon line by as much. In our tests in GaN, this method's emission peaks were 0.15 to 0.9 eV too low.", "By this method an electron also traps itself in the perfect crystal, by 0.46 eV, so no more than the rest of its depth binds it to the defect.", "These numbers aren't settled, and are only for information. Counted from the valence-band top, the runs put the level (0/−1) at 5.86 eV.", "F₂ and O₂ are taken as no richer than at 1000 K and 1 bar, and all else is at 0 K. With the Fermi level less than 2.97 eV above the valence-band top its energy is below zero, so it would form until it had pushed the Fermi level back.", "The charge 0 is stable by only 0.27 eV, which is within this method's error, so it may not be stable at all. Only the nearest neighbours are listed, so longer bonds may be left out. HSE06 often makes so wide a gap too narrow, by a few tenths of an eV or, in the widest, by over 2 eV, so levels may lie further from one edge or both than is given, and one just inside the true gap may be missed. The edges' error also passes into the formation energies of charged states, and of those with a shallow or localised carrier."]}, "run_times": {"this_property": ["Our DFT code, r²SCAN single point (10 atoms, 108 k-points): 5 s on 4 vCPUs (AMD EPYC).", "Our DFT code, HSE06 single point with band energies (10 atoms, 4×4×4 k-mesh, bands at 1 k-point): 11 s on 16 vCPUs (AMD EPYC).", "Our DFT code, r²SCAN single point with band energies (10 atoms, 196 k-points, bands at 4 k-points): 7 s on 4 vCPUs (AMD EPYC).", "Our DFT code, r²SCAN DFPT Γ-point phonons, permittivity and Born charges with their ground state (10 atoms, 108 k-points, further k-points of its own for the field's response): 11 s on 16 vCPUs (AMD EPYC).", "pydefect, finite-size charge corrections, 9 runs: 2 to 7 s each on 4 vCPUs (Intel Xeon), summing to 35 s.", "Its runs, timed or not, include those on the perfect crystal, and any on an element, but not those behind its hull of competing phases."]}}